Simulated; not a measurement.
{"formula": "LaRu3B2", "space_group": "P6/mmm", "property": "surface energy and work function", "of": {"face": "(1 1 -2 1)", "termination": "half a plane of Ru, with LaRu2B2 at 1.03 Å beneath it as cut"}, "method": {"name": "r²SCAN on a slab", "program": "dft", "known_error": "In our r²SCAN tests, work functions were 0.2 eV too low on average and up to 0.7 (37 faces of 16 crystals), and five elements' mean surface energies within 21% of measurement; compounds' are untested."}, "notes": ["The surface stress is rough: in our test on one face of a metal, it went from 0.8 to 1.9 N/m with the mesh and the thickness.", "The cut leaves half of one plane on each side, and a face that ends in a whole plane can have very different values.", "The slab is bare and stoichiometric. A learned potential (PET-OMat) chose its cut and starting positions, from which r²SCAN relaxed it. A reconstruction may have been missed, and no other thickness was tried."], "structure": {"cell": {"a": 5.582, "c": 3.018}, "sites": [["La", "1a", 0, 0, 0], ["Ru", "3g", 0.5, 0, 0.5], ["B", "2c", "1/3", "2/3", 0]], "relaxed_in": "r²SCAN", "starting_structure": "a measured one from the Crystallography Open Database", "slab": {"atoms": 60, "thickness_A": 10.2, "surface_cell": {"a": 8.22, "b": 9.67, "gamma": 90.0}}}, "values": {"surface_energy_J_per_m2": 1.91, "work_function_eV": 3.44, "tensile_surface_stress_averaged_over_directions_N_per_m": 1.8, "outer_atoms_move_out_from_slab_middle_A": {"Ru": -0.23}}, "ground_state": {"method": "r²SCAN", "program": "dft", "energy_above_hull_meV_per_atom": 50, "magnetic_order": "none"}, "notes_on_the_results": {"notes": ["The cut breaks 20.1 La–Ru (3.17 Å), 17.6 Ru–Ru (2.79 to 3.02 Å), 15.1 Ru–B (2.21 Å), 10.1 La–B (3.22 Å) and 2.5 La–La (3.02 Å) bonds per nm², for the two new faces together.", "Another cut of this face gives 1.94 J/m², as the mean of its two sides."]}, "run_times": {"this_property": ["The learned potential PET-OMat, first guess at the structure, which DFT may not use (6 atoms): 9 s on 4 vCPUs (AMD EPYC).", "The learned potential PET-OMat, screening and relaxations of candidate slabs, 4 runs (at most 112 atoms): from 41 s (1 face) to 3.5 min (10 faces) on 16 vCPUs (AMD EPYC), summing to 6.6 min.", "r²SCAN relaxation in a fixed cell, 5 runs (cell with vacuum): from 23 s (30 atoms, 49 k-points, 5 steps) to 3.0 min (60 atoms, 28 k-points, 7 steps) on 16 vCPUs (AMD EPYC), summing to 5.7 min.", "r²SCAN relaxation in a fixed cell (36 atoms, 42 k-points, cell with vacuum, 8 steps): 4.8 min on 4 vCPUs (Intel Xeon 6975P-C).", "r²SCAN single point, 6 runs: from 20 s (12 atoms, 1,320 k-points) to 3.2 min (60 atoms, 60 k-points, cell with vacuum) on 16 vCPUs (AMD EPYC), summing to 6.2 min.", "r²SCAN single point, 4 runs: from 14 s (6 atoms, 2,200 k-points) to 49 s (12 atoms, 1,260 k-points) on 4 vCPUs, summing to 2.2 min.", "r²SCAN single point, 2 runs: 3 s (12 atoms, 1,344 k-points) and 5 s (60 atoms, 42 k-points, cell with vacuum) on one H100 GPU.", "Together these used 5.4 vCPU-hours and 8 s of an H100.", "These runs were for 6 cuts of its faces together."]}}